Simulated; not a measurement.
{"formula": "SrV(BO3)2", "space_group": "P-1", "property": "effective masses", "method": {"name": "r²SCAN+U without spin–orbit coupling or phonons, as the bare bands' conductivity masses, averaged over each edge's carriers at 300 K", "program": "The DFT code and BoltzTraP2 26.3.1"}, "notes": ["A carrier's mass is the harmonic mean over directions.", "The distance to the next band is the least at one k-point, among the states within 0.1 eV of the edge.", "The moments are held in their order, which a real crystal may have lost at 300 K. Another order, even of nearly the same energy, can halve or double a heavy mass.", "Values are capped at 50 mₑ. A heavier mass is only rough, and the interpolation's noise can make it far too light.", "These masses can depend strongly on the U, and with the same U two codes differed by a quarter in one of our tests. Real carriers in such a crystal may hop as small polarons, which are left out.", "The remaining notes are on the crystal's structure and ground state.", "r²SCAN+U can choose the wrong magnetic order, or give one to a crystal that really has none.", "A U can give moments to a compound with one d electron that really has none, as it does the metal SrVO₃, and VO₂, whose ions really pair."], "caution": "Some of these results are doubtful; see the notes after them.", "structure": {"cell": {"a": 4.848, "b": 4.849, "c": 6.019, "alpha": 90, "beta": 112.95, "gamma": 118.79}, "sites": [["Sr", "1a", 0, 0, 0], ["V", "1g", 0, 0.5, 0.5], ["B", "2i", 0.4682, 0.2296, 0.6992], ["O", "2i", 0.218, 0.5242, 0.2837], ["O", "2i", 0.2242, 0.3028, 0.6992], ["O", "2i", 0.408, 0.9274, 0.7133]], "relaxed_in": "r²SCAN+U (U = 1 eV on V)", "starting_structure": "a calculated one from the Alexandria database"}, "values": {"electron_mass_mₑ": 4.7, "electron_masses_by_direction_mₑ": {"along b": 1.8, "at 24° from the normal to the bc plane": 19, "at 3° from the normal to the ab plane": "over 50"}, "electron_density_of_states_mass_mₑ": 6.8, "effective_density_of_conduction_states_at_300_K_per_cm3": 4.4e+20, "distance_to_the_next_conduction_band_of_its_spin_eV": 0.02, "hole_mass_mₑ": 8.0, "hole_masses_by_direction_mₑ": {"at 14° from [110]": 5.3, "at 10° from [011]": 6.7, "at 22° from [101]": 28}, "hole_density_of_states_mass_mₑ": 10, "effective_density_of_valence_states_at_300_K_per_cm3": 8.2e+20, "distance_to_the_next_valence_band_of_its_spin_eV": 1.07}, "ground_state": {"method": "r²SCAN+U", "program": "dft", "energy_above_hull_meV_per_atom": 47, "magnetic_order": "antiferromagnetic"}, "notes_on_the_results": {"notes": ["Electrons: 1.75 mₑ along b, 19.4 at 24° from the normal to the bc plane and 65 at 3° from the normal to the ab plane, with a harmonic mean of 4.71. Their density-of-states mass, with all bands and valleys, is 6.75 mₑ. At the edge's own wavevector, the next band of its spin lies 0.09 eV higher. Among the states within 0.1 eV of the edge, that vertical distance falls to about 0.02 eV.", "The gap of these bands, 1.27 eV, is well under HSE06's, 2.93, but HSE06 can overstate the gaps of such compounds, so either may be the nearer.", "The magnetic cell is twice as large as the crystal's primitive cell. That folds the bands, so the next band can be the same one, brought from another wavevector."], "on_the_method": {"known_error": "We have no test on magnets or on bands as narrow as its electrons' and holes', whose masses depend strongly on the functional and the U, and whose real carriers often hop as small polarons."}}, "run_times": {"this_property": ["r²SCAN+U single point with band energies, 6 runs (20 atoms, 168 k-points, spin-polarised): from 18 s (bands at 1 k-point) to 63 s (bands at 320 k-points) on 16 vCPUs (AMD EPYC), summing to 3.8 min.", "BoltzTraP2, band interpolation and Boltzmann transport (20 atoms, 6 bands, 570 irreducible k-points): 11 s on 4 vCPUs (AMD EPYC).", "Together these used 61 vCPU-minutes."]}}